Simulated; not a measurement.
{"step": "SiC* → C* + Si*", "face": "CoSi₂(111)", "about": "Part of a survey of atoms and small clusters of C, B, Si and P, some with N or O, which a precursor or co-reactant might leave in the thermal atomic layer deposition of CoSi2 on itself. The slab was cut from the crystal at rev-vdW-DF2's lattice (a = 5.349 Å), and is 10.7 Å thick, with its lowest 50% of atoms held and Si outermost. In rev-vdW-DF2 it had the lowest surface energy of 18 endings of 9 low-index faces that aren't polar, each in its smallest cell, at chemical potentials midway between those of the film's equilibria with its two neighbouring solids. In rev-vdW-DF2's tests of this slab with Cl, CO and an adatom, a finer k-mesh than the energies' moved an energy of adsorption by up to 0.02 eV (1.6%), a wider cell (where the site was the same) by 0.01 eV (1.2%), and more held layers by 0.09 eV (7.5%), where the percentages are of those energies' mean size.", "method": "Plane-wave PAW DFT in our DFT code. rev-vdW-DF2 made the structures and vibrations, from starts that learned potentials proposed, and r²SCAN+rVV10, optB88-vdW and RPBE are single points on those structures. optB88-vdW is close kin to rev-vdW-DF2, so their agreement shows little, and RPBE has no dispersion, so it binds large fragments too weakly. A star marks what is adsorbed. Each fragment is alone in its cell on a clean face, where a film that grows is crowded and rough. Energies are electronic, with no zero-point energy unless they say so. The slab is Co36Si72, with its lowest 54 atoms held, in a cell of 1.12 nm² by 25 Å, with a dipole correction. Its k-mesh is 2×2 shifted for structures and 3×3 shifted for energies, which are extrapolated from a Gaussian smearing of 0.2 eV. Each energy had a search for lower electronic states. rev-vdW-DF2's also tested for a magnet, and the other methods have spin only where it found one. Wavenumbers are with the slab held still, so by the reduced mass the stretch of a bond to one of its atoms is too low, by up to about half where that atom is much the lighter. Reactants and products are each at their lowest found, and apart, from runs that aren't among those timed here. Atoms count as bonded within 1.22 times the sum of their covalent radii plus 0.1 Å, and hollows of different stacking aren't told apart.", "search": "The learned potential PET-MAD began 18 scans and 40 guesses with the bonds half made, and refined the lowest, which it also tried at 24 other places. Another learned potential climbed from 32 copies of the lowest tops. DFT tried 2 of the lowest paths, and a lower one may exist. Moves between sites and conformers are taken to be faster than the step. One calculator jumped between all these structures, which is the likely cause of any warning on its trajectory's energy.", "known_errors": ["Against 15 barriers of small molecules on Ru, Rh, Ir and NiAl, derived from measurements (three are those of functionals that match molecular beams, one of them RPBE), the mean absolute error was 0.41 eV (46% of the mean size) in rev-vdW-DF2, 0.50 (55%) in r²SCAN+rVV10, 0.35 (39%) in optB88-vdW and 0.16 (18%) in RPBE. On average rev-vdW-DF2 put the 7 from the gas 0.56 eV (77%) too low, the 5 splittings on the surface 0.29 eV (31%) too low and the 3 recombinations 0.28 eV (22%) too high. In rev-vdW-DF2, 29 differences between them of over 0.2 eV (0.87 on average) were 58% off, and 86% had the right sign. So rev-vdW-DF2 missed our pass mark (0.2 eV and 25%, with differences under 50% off and 85% right in sign). RPBE met it. Trends between faces are barely tested. No measured case had a halogen, a precursor or a large ligand, or was on Mo or a silicide.", "No measured case had B, Si, P, a bare cluster or a C–C scission, and the error in an energy of formation grows with each atom.", "A random 162 steps were searched again on PET-MAD alone, about three times as hard and from another seed. In rev-vdW-DF2 its top was over 0.1 eV lower (about 14% of a typical barrier) in 24, and that much higher in 11. Only 10 of the lower ones were converged saddles that lead to the products, and those were at most 0.5 eV lower.", "As a test of the program alone, VASP made r²SCAN+rVV10 single points on the same structures for 1099 steps of smaller fragments without spin. Its barriers differed from our DFT code's by a mean 0.004 eV (0.6% of their mean size), and by at most 0.03."], "outcome": "The top is a saddle that was converged on DFT's forces, with a negative curvature along its mode. DFT relaxations from its two sides gave the structures before and after it. Those could stop at 0.05 eV/Å, so either may be a shelf and no true minimum.", "top_above_the_reactants_eV": {"rev-vdW-DF2": 1.02, "r²SCAN+rVV10": 1.15, "optB88-vdW": 0.98, "RPBE": 1.0, "range": "0.17 eV, 16% of their mean size (0.17 eV without RPBE)"}, "reaction_energy_eV": {"rev-vdW-DF2": 0.48, "r²SCAN+rVV10": 0.56, "optB88-vdW": 0.48, "RPBE": 0.38, "range": "0.18 eV, 38% of their mean size (0.08 eV without RPBE)", "signs": "agree"}, "rates": {"about": "By transition-state theory, at kT/h over the highest in free energy of the top and the two sides, with no tunnelling, diffusion or count of equivalent paths. Where two fragments meet, a constant is per site, and is to be multiplied by both coverages. The adsorbate's atoms vibrate harmonically on a rigid slab, with imaginary modes and those under 50 cm⁻¹ raised to that, which understates the entropy of what is loosely bound.", "°C": [200, 300, 400], "forward": {"rev-vdW-DF2_zero_point_change_to_the_top_eV": -0.02, "rev-vdW-DF2_prefactor_over_the_top_at_300_°C_per_s": "4.9e+12", "log10_rate_constant_per_s": {"rev-vdW-DF2": [2.0, 3.9, 5.2], "r²SCAN+rVV10": [0.6, 2.7, 4.2], "optB88-vdW": [2.4, 4.2, 5.5], "RPBE": [2.2, 4.0, 5.3], "range": [1.8, 1.5, 1.3], "range_without_RPBE": [1.8, 1.5, 1.3]}}, "backward": {"rev-vdW-DF2_zero_point_change_to_the_top_eV": 0.0, "rev-vdW-DF2_prefactor_over_the_top_at_300_°C_per_s": "2.4e+12", "log10_rate_constant_per_s": {"rev-vdW-DF2": [6.6, 7.7, 8.4], "r²SCAN+rVV10": [6.1, 7.2, 8.0], "optB88-vdW": [7.1, 8.0, 8.7], "RPBE": [5.8, 6.9, 7.7], "range": [1.3, 1.1, 1.0], "range_without_RPBE": [1.0, 0.8, 0.7]}}}, "in_rev-vdW-DF2": {"apart": {"SiC*": "C to 2 Co and 2 Si; Si to 1 Co and 2 Si", "C*": "C to 2 Co and 2 Si", "Si*": "Si to 3 Co and 4 Si"}, "along_the_path": {"before": {"eV_against_the_top_on_the_structures_mesh": -1.0, "parting_C1–Si2_Å": 1.91, "bonded": "C to 2 Co and 2 Si; Si to 1 Co and 2 Si"}, "top": {"eV_against_the_top_on_the_structures_mesh": 0.0, "parting_C1–Si2_Å": 2.99, "bonded": "C to 2 Co and 2 Si; Si to 1 Co and 2 Si"}, "after": {"eV_against_the_top_on_the_structures_mesh": -0.1, "parting_C1–Si2_Å": 3.48, "bonded": "C to 2 Co and 2 Si; Si to 1 Co and 3 Si"}}, "at_the_top": {"bonds_to_the_slab_Å": {"C1–Si(s)": [1.79, 1.93], "C1–Co(s)": [1.88, 1.88], "Si2–Co(s)": [2.34], "Si2–Si(s)": [2.44, 2.44]}, "bader_charge_e": -1.56, "bader_charges_e": {"C1": -1.8, "Si2": 0.24}, "work_function_eV": {"clean": 5.15, "with_it": 4.97}, "d_band_centre_of_the_bonded_atoms_when_clean_eV": -1.26, "largest_move_of_a_slab_atom_Å": 0.59, "wavenumbers_cm-1": "102i 221 270 306 594 744", "structure_Å": "C1 0.00 0.00 0.09; Si2 -0.01 2.64 1.50; Si(s) -0.01 1.07 -1.52; Co(s) -1.76 -0.20 -0.53; Co(s) 1.76 -0.20 -0.54; Si(s) -0.01 -1.77 0.36; Co(s) -0.01 3.18 -0.78; Si(s) -1.91 2.09 0.07; Si(s) 1.89 2.08 0.07"}}, "notes_on_the_results": {"doubts": ["C* moves an atom of the slab by 1.04 Å, so it doesn't simply lie on the face as that was cut."]}, "run_times": ["a search for a fragment's poses with the learned potential PET-MAD (110 atoms): 216 s on 16 vCPUs (AMD EPYC).", "a search for a step's saddles with the learned potential PET-MAD (110 atoms): 853 s on 16 vCPUs (AMD EPYC).", "rev-vdW-DF2 search for a saddle and its ends in our DFT code, with the learned potential PET-MAD choosing the steps (110 atoms): 472 s on 16 vCPUs (AMD EPYC).", "rev-vdW-DF2 relaxation of a slab in our DFT code (108 atoms): 32 s on 16 vCPUs (AMD EPYC).", "rev-vdW-DF2 single point on a slab in our DFT code, with a search for lower electronic states, 3 runs (108 to 110 atoms): 21 to 331 s each on 16 vCPUs (AMD EPYC).", "r²SCAN+rVV10 single point on a slab in our DFT code, with a search for lower electronic states, 2 runs (108 to 110 atoms): 135 to 150 s each on 16 vCPUs (AMD EPYC).", "optB88-vdW single point on a slab in our DFT code, with a search for lower electronic states, 2 runs (108 to 110 atoms): 38 to 117 s each on 16 vCPUs (AMD EPYC, Intel Xeon).", "RPBE single point on a slab in our DFT code, with a search for lower electronic states, 2 runs (108 to 110 atoms): 31 to 37 s each on 16 vCPUs (AMD EPYC).", "searches for saddles and their ends with a learned potential, and not DFT (110 atoms): 21 s on one shared H100.", "rev-vdW-DF2 force constants of an adsorbate by finite differences in our DFT code (110 atoms): 140 s on 16 vCPUs (AMD EPYC)."]}